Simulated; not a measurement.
{"formula": "MgZrWO6", "space_group": "P4_2nm", "property": "electric field gradients and quadrupole couplings", "method": {"name": "r²SCAN", "program": "dft", "known_error": "In our tests on 74 crystals, 83 quadrupole couplings of various elements lay typically 10% from the measured ones, and within 25% four times in five, though small ones can be far off."}, "notes": ["The gradients are for atoms at rest. Vzz is the tensor's principal value of largest size. A coupling is the size of eQVzz/h, for the isotope's tabulated quadrupole moment Q (Stone, IAEA, INDC(NDS)-0833, 2021). A site's number counts its element's sites in the structure's order.", "Spin–orbit coupling is left out, which can move the gradients at and beside W. In our tests it moved some heavy elements' by next to nothing, and Bi's in Bi₂Se₃ by over half.", "We haven't compared a gradient at W with measurement, so the known error doesn't cover it.", "The remaining notes are on the crystal's structure and ground state.", "The gap in r²SCAN is typically 20 to 30% too narrow, by our tests."], "structure": {"cell": {"a": 4.75, "c": 9.275}, "sites": [["Mg", "2a", 0, 0, 0], ["Zr", "2a", 0, 0, 0.3316], ["W", "2a", 0, 0, 0.667], ["O", "4c", 0.1906, 0.1906, 0.5149], ["O", "4c", 0.1908, 0.1908, 0.8217], ["O", "4c", 0.2126, 0.2126, 0.1691]], "relaxed_in": "r²SCAN", "starting_structure": "a calculated one from the Alexandria database"}, "values": {"sites": {"Mg": {"Vzz_1e21_V_per_m2": 0.38, "asymmetry": 0.33, "Vzz_axis": "at right angles to c", "isotope": "25Mg", "quadrupole_coupling_size_MHz": 1.82, "highest_NQR_line_MHz": 0.535}, "Zr": {"Vzz_1e21_V_per_m2": 5.34, "asymmetry": 0.26, "isotope": "91Zr", "quadrupole_coupling_size_MHz": 22.7, "highest_NQR_line_MHz": 6.73}, "W": {"Vzz_1e21_V_per_m2": -10.8, "asymmetry": 0.47}, "O1": {"Vzz_1e21_V_per_m2": -1.7, "asymmetry": 0.41, "isotope": "17O", "quadrupole_coupling_size_MHz": 1.05, "highest_NQR_line_MHz": 0.306}, "O2": {"Vzz_1e21_V_per_m2": -1.58, "asymmetry": 0.73, "isotope": "17O", "quadrupole_coupling_size_MHz": 0.978, "highest_NQR_line_MHz": 0.27}, "O3": {"Vzz_1e21_V_per_m2": 2.83, "asymmetry": 0.63, "isotope": "17O", "quadrupole_coupling_size_MHz": 1.75, "highest_NQR_line_MHz": 0.494}}}, "ground_state": {"method": "r²SCAN", "program": "dft", "energy_above_hull_meV_per_atom": 73, "magnetic_order": "none"}, "run_times": {"this_property": ["r²SCAN single point with electric field gradients (18 atoms, 192 k-points): 16 s on 4 vCPUs (AMD EPYC)."]}}